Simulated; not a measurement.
{"formula": "Rb2Zn2AsP", "space_group": "P-6m2", "property": "point defect", "of": {"defect": "Zn vacancy", "site": ["Zn", "1f", "2/3", "1/3", 0.5]}, "method": {"name": "r²SCAN+rVV10 supercell at one k-point, searched from several starting structures in PBEsol, corrected for its size, and set against HSE06's band edges", "program": "VASP 6.6.1, with our DFT code for the band edges and the permittivity, and pydefect 0.10.1 for the correction"}, "notes": ["Charges from +2 to −2 were calculated, in a supercell of 54 atoms whose images lie 10.8 Å apart. There, at one mean-value k-point, away from Γ, VASP relaxed 19 defect structures with PBEsol, and then, with r²SCAN+rVV10, the best at each charge that the defect held. A relaxation stops, often at its first step in the second functional, once it is predicted to gain under 4 meV more in the first or 8 meV in the second, and that gain is counted. One that runs out of steps may have up to 50 meV left. The size correction (after Kumagai and Oba) uses a static permittivity of 6.7 to 13.0 by axis. Of two sites it is on the one that is lowest at a charge of −2, by 0.05 eV in PBEsol. Its other charges were started only there, and on another site its levels may differ."], "caution": "Some of these results are doubtful; see the notes after them.", "structure": {"cell": {"a": 4.144, "c": 10.777}, "sites": [["Rb", "2g", 0, 0, 0.2472], ["Zn", "1c", "1/3", "2/3", 0], ["Zn", "1f", "2/3", "1/3", 0.5], ["As", "1d", "1/3", "2/3", 0.5], ["P", "1e", "2/3", "1/3", 0]], "relaxed_in": "r²SCAN+rVV10", "starting_structure": "a calculated one from the Open Quantum Materials Database"}, "values": {"host_band_gap_eV": 1.18, "stable_charges": [0, -1, -2], "further_charges_may_be_stable": true, "transition_levels": [{"charges": "0/-1", "above_valence_band_eV": null, "below_conduction_band_eV": null}, {"charges": "-1/-2", "above_valence_band_eV": 1.15, "below_conduction_band_eV": 0.03}], "formation_energy_with_fermi_level_at_valence_band_top_eV": {"0": null, "-1": 1.94, "-2": 3.09}, "formation_energy_with_fermi_level_in_mid_gap_eV": 1.35, "growth_for_these_energies": {"favours_the_defect": "most", "chemical_potentials_from_elements_at_0_K_eV": {"Zn": -0.54}, "in_equilibrium_with": ["the phases into which the crystal would decompose, in its place", "solid RbZnAs (structure by analogy)", "solid RbZnP (structure by analogy)", "solid Rb₂P₃ from the Materials Project", "solid Rb₄ZnAs₂ (structure by analogy)"]}, "opposite_growth": {"chemical_potentials_from_elements_at_0_K_eV": {"Zn": -0.02}, "in_equilibrium_with": ["the phases into which the crystal would decompose, in its place", "solid RbZnP (structure by analogy)", "solid RbZn₁₃ from the Materials Project", "solid Rb₂Zn₅P₄ (structure by analogy)"], "adds_to_formation_energy_eV": 0.52}, "unpaired_electrons": {"-1": 1, "-2": 0}}, "ground_state": {"method": "r²SCAN+rVV10", "program": "our DFT code", "energy_above_hull_meV_per_atom": 7, "magnetic_order": "none"}, "notes_on_the_results": {"notes": ["Aligned by the mean electrostatic potential, HSE06's valence-band top lies 0.23 eV below r²SCAN+rVV10's, and its conduction-band bottom 0.14 eV above r²SCAN+rVV10's, whose gap is 0.81 eV with the supercell's settings. Unless it is said below, a deep level stays put while those edges move, so its depth changes by that edge's shift.", "The level (0/−1) isn't given: a further hole may well be held like the one before it, but this method can't show how deeply. It isn't known whether the defect can turn positive.", "At a charge of −2, its 3 nearest As (at first 2.39 Å away) move about 0.1 Å inwards. At a charge of −1, with one unpaired electron and 47% of the atoms' spin on two As, its 3 nearest As (at first 2.39 Å away) move about 0.05 Å inwards.", "At a charge of +2 it or the atoms near it can rearrange, but the best such structure that was found misses being stable by 0.38 eV where it comes nearest: one As atom nearby moves 2.2 Å, into the empty site, and then has 2 As at 2.50 Å.", "These energies put the crystal 7 meV per atom above its competing phases of other formulas, which is within the functional's error, so it is taken as level with them, which narrows the chemical potentials' range or fixes them.", "At a charge of 0 or above, the vacancy's holes can bond the anions around it in many ways. So further starting structures brought those anions together, or moved one towards the empty site. The most promising new structures, if any, were also relaxed in r²SCAN+rVV10, and count where it finds them clearly lower. A still lower one isn't ruled out. That near the conduction-band bottom, and at so high a charge, (−1/−2) may not lie in the gap at all, given the error of the correction for the cell's size.", "These further numbers aren't settled. By r²SCAN+rVV10's own states, at +2, +1, 0, −1 and −2, (0/−1) lies 0.04 eV inside the valence band. A carrier in a wide orbital is counted from its band edge there, and moves with it from r²SCAN to HSE06. The energy of so spread a hole depends on the cell. At its one k-point, the perfect crystal's highest filled level lies 0.25 eV below the valence-band top.", "These numbers aren't settled, and are only for information. With the Fermi level at the valence-band top, the formation energy came out at 2.27 eV at a charge of +2 and 1.89 eV or less at 0. A bound isn't a run's energy, but that of the next charge with a weakly bound carrier added.", "With the Fermi level at the valence-band top, the formation energy is 2.19 eV at a charge of +1. By these runs that charge is never stable, and in a larger cell the defect may not keep it.", "The level (−1/−2) lies inside r²SCAN's own conduction band, and would leave the gap if it moved with that edge to HSE06's. Only the nearest neighbours are listed, so longer bonds may be left out.", "The remaining notes are on the crystal's structure and ground state.", "At its size, the gap in r²SCAN+rVV10 is typically 20 to 40% too narrow, by our tests, and can be under half the real one."], "on_the_method": {"known_error": "This sort of defect wasn't checked systematically, but donors' levels deeper than 0.1 eV were 0.4 eV from measured ones on average, and anion vacancies' 0.6 eV; formation energies were 0.5 eV off for Schottky and Frenkel pairs, nearly all in halides, and a like calculation of neutral oxygen vacancies was 0.8 eV off."}}, "run_times": {"this_property": ["Our DFT code, r²SCAN single point, 2 runs (6 atoms): 12 s (324 k-points) and 13 s (108 k-points) on 4 vCPUs (Intel Xeon).", "Our DFT code, r²SCAN single point with band energies, 3 runs (6 atoms): from 11 s (192 k-points, bands at 3 k-points) to 33 s (192 k-points, bands at 87 k-points) on 4 vCPUs (Intel Xeon), summing to 56 s.", "Our DFT code, HSE06 single point with band energies (6 atoms, 147 k-points, bands at 1 k-point): 38 s on 16 vCPUs (Intel Xeon).", "Our DFT code, r²SCAN DFPT Γ-point phonons, permittivity and Born charges with their ground state (6 atoms, 192 k-points, 3,200-point k-mesh for the density and further k-points of its own for the field's response): 1.7 min on 16 vCPUs (Intel Xeon).", "pydefect, finite-size charge corrections, 20 runs: 2 to 6 s each on 4 vCPUs, summing to 47 s.", "Its runs, timed or not, include those on the perfect crystal, and any on an element, but not those behind its hull of competing phases."]}}